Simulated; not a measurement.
{"formula": "RbCdCl3", "space_group": "Pnma", "property": "point defect", "of": {"defect": "interstitial Cl"}, "method": {"name": "HSE06 supercell at one k-point, with the atoms held where r²SCAN+rVV10 left them after a search in PBEsol, and corrected for its size", "program": "VASP 6.6.1, with our DFT code for the band gap and the permittivities, and pydefect 0.10.1 for the correction"}, "notes": ["Charges from +1 to −1 were calculated, in a supercell of 60 atoms whose images lie 9.7 Å apart. There, at one mean-value k-point, away from Γ, VASP relaxed nine defect structures with PBEsol, and then, with r²SCAN+rVV10, the best at each charge that the defect held. A relaxation stops, often at its first step in the second functional, once it is predicted to gain under 4 meV more in the first or 8 meV in the second, and that gain is counted. One that runs out of steps may have up to 50 meV left. The size correction (after Kumagai and Oba) uses a static permittivity of 5.5 to 7.6 by axis.", "Each charge's spin was chosen at a k-point that splits degenerate levels, and in PBEsol unless another came close there, so a higher one may be the true one. Only its likeliest places were calculated, so a lower one may have been missed. Only the nearest neighbours are listed, so longer bonds may be left out.", "The remaining notes are on the crystal's structure and ground state.", "The gap of a halide in r²SCAN+rVV10 is typically 25 to 35% too narrow, by our tests."], "caution": "Some of these results are doubtful; see the notes after them.", "structure": {"cell": {"a": 8.882, "b": 4.017, "c": 14.893}, "sites": [["Rb", "4c", 0.0745, 0.25, 0.1736], ["Cd", "4c", 0.334, 0.25, 0.9434], ["Cl", "4c", 0.2125, 0.25, 0.7909], ["Cl", "4c", 0.331, 0.25, 0.5043], ["Cl", "4c", 0.4737, 0.25, 0.1012]], "relaxed_in": "r²SCAN+rVV10", "starting_structure": "a measured one from the Crystallography Open Database"}, "values": {"host_band_gap_eV": 5.12, "stable_charges": [1, 0, -1], "transition_levels": [{"charges": "+1/0", "above_valence_band_eV": 2.01, "below_conduction_band_eV": 3.11}, {"charges": "0/-1", "above_valence_band_eV": 2.05, "below_conduction_band_eV": 3.07}]}, "ground_state": {"method": "r²SCAN+rVV10", "program": "our DFT code", "energy_above_hull_meV_per_atom": 0, "magnetic_order": "none"}, "notes_on_the_results": {"notes": ["VASP then ran HSE06 on three of the defect's structures and on the perfect cell, with the atoms held. Those are the states that were stable in r²SCAN or might become so, and the hybrid hasn't tested any other charge. The valence-band top is the perfect cell's highest level, moved by r²SCAN's step from its k-point to the true top, and the gap of 5.1 eV is HSE06's by our DFT code.", "As the Fermi level rises through the gap, the defect's charge goes from +1 to 0, then −1. (+1/0) lies 2.01 eV above the valence-band top and 3.11 eV below the conduction-band bottom. (0/−1) lies 2.05 eV above the valence-band top and 3.07 eV below the conduction-band bottom.", "Counting from the valence-band top, the study from r²SCAN+rVV10's energies, in the same gap, has (+1/0) at 1.86 eV; (0/−1) at 2.17 eV.", "At a charge of −1, it has 1 Cd at 2.41 Å and 2 Rb at 3.16 Å, and 3 Cl atoms have moved 0.6 to 0.8 Å away from it. At a charge of 0, with one unpaired electron and 94% of the atoms' spin on three Cl, it has 1 Cd at 2.51 Å, 2 Cl at 2.69 Å and 2 Rb at 3.54 Å. At a charge of +1, it has 2 Cl at 2.18 to 2.35 Å.", "The charge 0 is stable by only 0.02 eV, which is within this method's error, so it may not be stable at all. HSE06 often makes so wide a gap too narrow, by a few tenths of an eV or, in the widest, by over 2 eV, so levels may lie further from one edge or both than is given, and one just inside the true gap may be missed.", "The remaining notes are on the crystal's structure and ground state.", "Learned potentials relaxed some other structures of this formula and put them higher, and DFT didn't calculate them, so one may still be lower."], "on_the_method": {"known_error": "This sort of defect wasn't checked systematically, but donors' levels deeper than 0.1 eV were 0.3 eV from measured ones on average, and anion vacancies' 0.5 eV."}}, "run_times": {"this_property": ["Our DFT code, r²SCAN single point, 2 runs (20 atoms): 18 s (20 k-points) and 30 s (84 k-points) on 4 vCPUs (AMD EPYC).", "Our DFT code, r²SCAN single point with band energies, 2 runs (20 atoms, 20 k-points): 10 s (bands at 22 k-points) and 18 s (bands at 61 k-points) on 16 vCPUs (AMD EPYC).", "Our DFT code, HSE06 single point with band energies (20 atoms, 18 k-points, bands at 2 k-points): 2.5 min on 16 vCPUs (AMD EPYC).", "Our DFT code, r²SCAN single point with band energies (20 atoms, 32 k-points, bands at 4 k-points): 23 s on 4 vCPUs (AMD EPYC).", "Our DFT code, r²SCAN DFPT Γ-point phonons, permittivity and Born charges with their ground state (20 atoms, 20 k-points, further k-points of its own for the field's response): 61 s on 16 vCPUs (AMD EPYC).", "pydefect, finite-size charge corrections, 11 runs: 2 to 4 s each on 4 vCPUs, summing to 31 s.", "Its runs, timed or not, include those on the perfect crystal, and the semilocal search for the defect's structures."]}}